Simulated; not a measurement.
{"formula": "KSrPS4", "space_group": "Pnma", "property": "electric field gradients and quadrupole couplings", "method": {"name": "r²SCAN+rVV10", "program": "dft", "known_error": "In our tests on 74 crystals, 83 quadrupole couplings of various elements lay typically 10% from the measured ones, and within 25% four times in five, though small ones can be far off."}, "notes": ["The gradients are for atoms at rest. Vzz is the tensor's principal value of largest size. A coupling is the size of eQVzz/h, for the isotope's tabulated quadrupole moment Q (Stone, IAEA, INDC(NDS)-0833, 2021). A site's number counts its element's sites in the structure's order.", "The remaining notes are on the crystal's structure and ground state.", "The gap in r²SCAN+rVV10 is typically 20 to 30% too narrow, by our tests."], "values": {"sites": {"K": {"Vzz_1e21_V_per_m2": 1.83, "asymmetry": 0.25, "Vzz_axis": "towards a neighbouring S", "isotope": "39K", "quadrupole_coupling_size_MHz": 2.67, "highest_NQR_line_MHz": 1.35}, "Sr": {"Vzz_1e21_V_per_m2": -3.47, "asymmetry": 0.58, "isotope": "87Sr", "quadrupole_coupling_size_MHz": 25.6, "highest_NQR_line_MHz": 4.15}, "P": {"Vzz_1e21_V_per_m2": 0.94, "asymmetry": 0.43}, "S1": {"Vzz_1e21_V_per_m2": 17.9, "asymmetry": 0.02, "isotope": "33S", "quadrupole_coupling_size_MHz": 30.0, "highest_NQR_line_MHz": 15.0}, "S2": {"Vzz_1e21_V_per_m2": 18.6, "asymmetry": 0.05, "isotope": "33S", "quadrupole_coupling_size_MHz": 31.2, "highest_NQR_line_MHz": 15.6}, "S3": {"Vzz_1e21_V_per_m2": 18.0, "asymmetry": 0.03, "isotope": "33S", "quadrupole_coupling_size_MHz": 30.2, "highest_NQR_line_MHz": 15.1}}}, "structure": {"cell": {"a": 16.677, "b": 6.62, "c": 6.549}, "sites": [["K", "4c", 0.2117, 0.25, 0.0235], ["Sr", "4c", 0.4768, 0.25, 0.21], ["P", "4c", 0.4014, 0.25, 0.7214], ["S", "4c", 0.0222, 0.25, 0.8435], ["S", "4c", 0.3305, 0.25, 0.4696], ["S", "8d", 0.1224, 0.5028, 0.3981]], "relaxed_in": "r²SCAN+rVV10", "starting_structure": "a measured one from the Crystallography Open Database"}, "ground_state": {"method": "r²SCAN+rVV10", "program": "dft", "energy_above_hull_meV_per_atom": 0, "magnetic_order": "none"}, "run_times": {"this_property": ["r²SCAN+rVV10 single point with electric field gradients (28 atoms, 60 k-points): 13 s on 16 vCPUs (AMD EPYC)."]}}